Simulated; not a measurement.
{"formula": "C19H12O2S2", "space_group": "C2/c", "property": "refractive index and optical absorption", "method": {"name": "r²SCAN+rVV10 by independent particles, moved to HSE06's gap, without excitons, local fields, phonons or spin–orbit coupling", "program": "dft", "known_error": "In our tests on three crystals of molecules or rare-gas atoms the refractive index was 6 to 9% too high, partly because their relaxed cells are denser than the measured ones."}, "notes": ["Local fields, which are strong in a molecule or a molecular ion, would lower the index most along its bonds, and can halve the birefringence, though they hardly changed a carbonate's.", "The onsets rest on HSE06's gap, which is too narrow in such crystals, and leave out excitons, which lower a real edge and so take back much of that error, or reverse it. In our two tests, that gap lay 0.3 and 0.4 eV above the measured edge of absorption.", "Coordinates of k are in the reciprocal axes of the conventional cell.", "The remaining notes are on the crystal's structure and ground state.", "In a crystal of molecules, the gap in r²SCAN+rVV10 was typically 35 to 45% narrower than by G₀W₀ in our tests."], "structure": {"cell": {"a": 11.782, "b": 11.333, "c": 11.109, "beta": 109.02}, "sites": [["C", "4e", 0, 0.1772, 0.25], ["C", "8f", 0.0362, 0.2497, 0.1548], ["C", "8f", 0.0454, 0.2761, 0.4601], ["C", "8f", 0.1255, 0.0604, 0.9424], ["C", "8f", 0.1305, 0.3878, 0.9812], ["C", "8f", 0.1619, 0.2843, 0.1923], ["C", "8f", 0.1717, 0.124, 0.8633], ["C", "8f", 0.1772, 0.456, 0.9031], ["C", "8f", 0.202, 0.018, 0.0589], ["C", "8f", 0.2053, 0.3496, 0.1013], ["H", "8f", 0.0301, 0.0422, 0.9138], ["H", "8f", 0.0764, 0.1219, 0.3004], ["H", "8f", 0.138, 0.2473, 0.4845], ["H", "8f", 0.1144, 0.1573, 0.7723], ["H", "8f", 0.1181, 0.4884, 0.8125], ["H", "8f", 0.1682, 0.0358, 0.6203], ["O", "8f", 0.2318, 0.2591, 0.2996], ["S", "8f", 0.0208, 0.3532, 0.5806]], "relaxed_in": "r²SCAN+rVV10", "starting_structure": "a measured one from the Crystallography Open Database"}, "values": {"refractive_index_at_long_wavelengths": 1.98, "electronic_permittivity": 3.93, "refractive_index_at_589_nm": 2.09, "refractive_index_at_589_nm_by_polarisation": {"along b": 1.8, "at 31° from a": 2.09, "at 50° from c": 2.35}, "birefringence_at_long_wavelengths": 0.441, "birefringence_at_589_nm": 0.55, "abbe_number": 11, "onset_of_direct_absorption_at_1_per_μm_eV": 3.44, "onset_above_band_gap_eV": 0.05, "onset_of_direct_absorption_at_10_per_μm_eV": 3.51, "direct_absorption_at_589_nm_per_μm": 0, "efficiency_of_an_ideal_solar_cell_0.5_μm_thick_by_direct_absorption_percent": 1.5}, "ground_state": {"method": "r²SCAN+rVV10", "program": "dft", "energy_above_hull_meV_per_atom": 201, "magnetic_order": "none"}, "notes_on_the_results": {"notes": ["Every transition is moved up by 0.71 eV, which makes the least direct gap 3.44 eV, as in HSE06. The band gap in HSE06 is 3.40 eV, and without phonons nothing is absorbed between the two.", "The transition across r²SCAN+rVV10's least direct gap, at a point near k = (0.1, 0, 0.16), is weak: its Kane energy 2|p|²/m is 0.06 eV, as a mean over polarisations. The first transition at that point whose mean Kane energy is 1 eV or more lies 0.11 eV higher. But absorption is strong just above that gap, so the transition across the least direct gap doesn't describe the edge.", "The polarisations' onsets lie close together: their spread, from where one reaches 1 per μm to where all do, is 0.05 eV.", "Up to 10 eV, the mean ε₂, smoothed by 0.1 eV, has peaks of 5.3 at 3.7 eV, 4.9 at 4.8 eV, 4.1 at 6.0 eV and 1.8 at 8.6 eV.", "The remaining notes are on the crystal's structure and ground state.", "Its volume ends 6% smaller than in the measured structure from which it began. The calculation leaves out thermal and zero-point expansion."]}, "run_times": {"this_property": ["HSE06 single point with band energies (70 atoms, 16 k-points, bands at 5 k-points): 47 s on 32 vCPUs (Intel Xeon).", "r²SCAN+rVV10 single point with independent-particle optics (70 atoms, 30 k-points, 281 bands, k·p interpolation between the k-points): 82 s on 16 vCPUs (Intel Xeon).", "r²SCAN+rVV10 single point with independent-particle optics (70 atoms, 30 k-points, 1 k-point for the optics, 98 empty bands): 45 s on 16 vCPUs (Intel Xeon).", "Together these used 59 vCPU-minutes."]}}